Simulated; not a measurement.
{"formula": "Cr2NiRu", "space_group": "I4/mmm", "property": "orbital make-up of the electronic states", "method": {"name": "r²SCAN, with Löwdin's projections of the states", "program": "our DFT code", "known_error": "In our tests on 61 crystals, our DFT code and VASP agreed within 0.05 eV on a centre and 1 point on a share nine times in ten, but another choice of orbitals often changes a share by 10 to 60% of itself, and typically moves a centre by 0.1 eV, or by 0.3 for an early metal's d and 0.7 for a metal's p."}, "notes": ["Our DFT code projects the states on free atoms' orbitals, made orthogonal by Löwdin's method, and our own script averages over energy, so counts and shares are approximate.", "A shell's centre is the mean energy of the middle 80% of its filled states, over all its element's atoms, and its marks are the means around their 10% and 90% points. Its count includes its share of the bonds, so a formally empty shell has one too.", "Energies are from the Fermi level, and states are counted down to −12 eV, or −17 for Cr 3d. A shell may have gaps between its marks, so its centre is a mean and needn't be a level. Weight in a distant band can pull a mark far out, and the centre too.", "Densities of states are of both spins, and are converged to about 5%, except beside narrow peaks and in dips. Those at the Fermi level are averaged over about 0.1 eV, so beside a steep edge they take in its tail.", "The rest of the states lies in shells that aren't named, such as most elements' outer s, or in no orbital, as between the atoms. Most metals' empty p shells aren't projected on, so their neighbours' counts and shares take in part of that weight.", "The remaining notes are on the crystal's structure and ground state.", "r²SCAN puts the magnetic metals Cr, Fe and Co too low in energy beside many of their compounds, so one that has been made can seem unstable, most of all where that element is among its competing phases.", "r²SCAN can give a metal moments that are too large, or that the real one lacks, and can choose the wrong order.", "r²SCAN's large moments on Cr made several metals' volumes over 5% too large in our tests."], "values": {"filled_shells": {"Cr 3d": {"electrons_per_atom": 5.0, "centre_eV": -2.08, "lower_mark_eV": -4.3, "upper_mark_eV": -0.4}, "Ni 3d": {"electrons_per_atom": 8.8, "centre_eV": -2.05, "lower_mark_eV": -3.8, "upper_mark_eV": -0.8}, "Ru 4d": {"electrons_per_atom": 7.4, "centre_eV": -2.82, "lower_mark_eV": -4.6, "upper_mark_eV": -0.7}}, "states_at_the_fermi_level_per_eV_per_atom": 1.05, "mean_states_per_eV_per_atom_in_ranges_from_the_fermi_level": {"−1.5 to 0 eV": 1.59, "−0.3 to 0 eV": 1.13, "0 to 0.3 eV": 0.91, "0 to 1.5 eV": 0.66}, "shares_at_the_fermi_level_percent": {"Cr 3d": 50, "Ru 4d": 20, "Ni 3d": 13, "the rest": 18}, "states_at_the_fermi_level_per_eV_per_atom_of_its_element": {"Cr 3d": 1.05, "Ni 3d": 0.53, "Ru 4d": 0.83}}, "structure": {"cell": {"a": 3.716, "c": 7.218}, "sites": [["Cr", "4d", 0, 0.5, 0.25], ["Ni", "2a", 0, 0, 0], ["Ru", "2b", 0, 0, 0.5]], "relaxed_in": "r²SCAN", "starting_structure": "a calculated one from the Alexandria database"}, "ground_state": {"method": "r²SCAN", "program": "our DFT code", "energy_above_hull_meV_per_atom": 83, "magnetic_order": "antiferromagnetic"}, "notes_on_the_results": {"notes": ["Within 1.5 eV of the Fermi level the density of states, per eV and atom and averaged over about 0.1 eV, is highest (1.97) at −1.30 eV. Within 1.5 eV of the Fermi level it is lowest (0.12) at the upper end of that range."]}, "run_times": {"this_property": ["Our DFT code, r²SCAN single point with density of states (8 atoms, 500 k-points, 2,916-point k-mesh for the density of states, spin-polarised): 11 s on 16 vCPUs (AMD EPYC)."]}}